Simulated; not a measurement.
{"formula": "La2Pt6BSb", "space_group": "Cm", "property": "relaxed structure and formation energy", "method": {"name": "r²SCAN", "program": "our DFT code", "known_error": "On alloys and other crystals with few anions or none in our tests, it missed measured formation enthalpies by 0.05 eV per atom and volumes by 1.5% on average. Its competing phases and elements may have used any of our builds. Put on one zero, their energies agreed within 0.13 meV per atom in nine of ten, but about one magnetic run in fifty ended in another state."}, "notes": ["A learned potential took the relaxation's first steps, and DFT finished it. No distortion of lower symmetry was looked for, except any that an order of spins or orbitals brings, so the crystal may be unstable against one.", "The values with spin–orbit coupling rest on a further run, with no atom moved. All the others leave it out. In our tests on six compounds, our DFT code and VASP differed by 0.01 eV per atom on average in the coupling's effect on the formation energy.", "The hull is built from a list of measured and predicted phases of these elements, in the same method. Most of those were relaxed by a learned potential and then loosely by DFT, which in a few left the potential's cell as it was.", "In our tests the cohesive energies of 22 transition metals missed by 0.4 eV per atom on average, and a compound carries its elements' errors in proportion.", "The states at the Fermi level are averaged over about 0.1 eV.", "A label such as La1 counts that element's sites, in the structure's order.", "Our list of phases has no other structure of this formula, so none was compared."], "structure": {"cell": {"a": 12.05, "b": 5.68, "c": 7.189, "beta": 126.6}, "sites": [["La", "2a", 0, 0, 0], ["La", "2a", 0.4475, 0, 0.5176], ["Pt", "2a", 0.0141, 0, 0.5855], ["Pt", "2a", 0.4837, 0, 0.1261], ["Pt", "4b", 0.1981, 0.2507, 0.525], ["Pt", "4b", 0.2327, 0.2557, 0.9462], ["B", "2a", 0.2935, 0, 0.7956], ["Sb", "2a", 0.7499, 0, 0.2708]], "relaxed_in": "r²SCAN", "before_relaxation": {"source": "a calculated one from the Alexandria database", "space_group": "Cm", "cell": {"a": 12.103, "b": 5.721, "c": 7.208, "beta": 126.21}, "sites": [["La", "2a", 0, 0, 0], ["La", "2a", 0.4491, 0, 0.516], ["Pt", "2a", 0.0139, 0, 0.584], ["Pt", "2a", 0.4847, 0, 0.1228], ["Pt", "4b", 0.1995, 0.25, 0.5228], ["Pt", "4b", 0.2317, 0.2556, 0.9418], ["B", "2a", 0.2954, 0, 0.7948], ["Sb", "2a", 0.7515, 0, 0.269]]}}, "values": {"formation_energy_eV_per_atom": -0.908, "energy_above_hull_meV_per_atom": 70, "cohesive_energy_eV_per_atom": 5.98, "band_gap_eV": 0.0, "states_at_fermi_level_per_eV_per_atom": 0.4, "unenhanced_sommerfeld_coefficient_mJ_per_K2_per_mol_of_atoms": 0.95, "density_g_per_cm3": 13.29, "volume_Å3_per_atom": 19.75, "magnetic_order": "none", "formation_energy_with_spin_orbit_eV_per_atom": -0.866, "band_gap_with_spin_orbit_eV": 0.0, "states_at_fermi_level_with_spin_orbit_per_eV_per_atom": 0.43, "dimensions_of_bonding": 3, "is_polar": true, "nearest_neighbours_Å": {"Pt–B": 2.1, "Pt–Sb": 2.58, "La–Pt": 2.91}, "neighbours": {"La1": "11 Pt at 3.02 to 3.48 Å and 2 B at 3.47 Å", "La2": "11 Pt at 2.91 to 3.61 Å, 2 Sb at 3.44 Å and 1 B at 3.44 Å", "Pt1": "1 Sb at 2.58 Å, 1 B at 2.75 Å, 4 Pt (2 at 2.76 and 2 at 2.88 Å) and 3 La (2 at 2.91 and 1 at 3.08 Å)", "Pt2": "1 B at 2.10 Å, 1 Sb at 2.72 Å, 4 Pt (2 at 2.84 and 2 at 2.88 Å) and 3 La (2 at 3.02 and 1 at 3.09 Å)", "Pt3 and Pt4": "1 B at 2.11 to 2.18 Å, 1 Sb at 2.61 to 2.66 Å, 5 Pt at 2.76 to 2.91 Å and 4 La at 3.26 to 3.61 Å", "B": "6 Pt (5 at 2.10 to 2.18 and 1 at 2.75 Å) and 3 La (1 at 3.44 and 2 at 3.47 Å)", "Sb": "6 Pt at 2.58 to 2.72 Å and 2 La at 3.44 Å [2 more La at 3.73 Å]"}, "lowest_mixture_of_other_formulas": [{"formula": "La2Pt8B", "space_group": "Amm2", "share_of_atoms": 0.453, "formation_energy_eV_per_atom": -0.911, "structure_is_by_analogy": true}, {"formula": "LaPt6B2", "space_group": "P6/mmm", "share_of_atoms": 0.265, "formation_energy_eV_per_atom": -0.76, "structure_is_from": "Alexandria"}, {"formula": "LaPtSb", "space_group": "P6_3mc", "share_of_atoms": 0.265, "formation_energy_eV_per_atom": -1.339, "structure_is_by_analogy": true}, {"formula": "PtSb2", "space_group": "Pa-3", "share_of_atoms": 0.018, "formation_energy_eV_per_atom": -0.53, "structure_is_from": "the Materials Project"}], "energy_above_that_mixture_meV_per_atom": 70}, "notes_on_the_results": {"notes": ["The formation energy is relative to double hcp La, fcc Pt, α-rhombohedral B and rhombohedral Sb.", "No lower state came from starting with parallel spins."]}, "run_times": {"relaxation_and_ground_state": ["The learned potential PET-MAD, first guess at the structure, which DFT may not use (10 atoms): 16 s on 4 vCPUs (Intel Xeon).", "Our DFT code, r²SCAN single point, 2 runs (10 atoms): 17 s (48 k-points, spin-polarised) and 23 s (160 k-points, light settings) on 4 vCPUs (Intel Xeon).", "Our DFT code, r²SCAN single point, 3 runs (10 atoms): from 13 s (160 k-points, spin-polarised, light settings) to 19 s (480 k-points) on 16 vCPUs, summing to 48 s.", "Our DFT code, r²SCAN relaxation (10 atoms, 192 k-points, 7 steps): 24 s on 16 vCPUs (Intel Xeon).", "Our DFT code, r²SCAN single point with band energies (10 atoms, 240 k-points, bands at 320 k-points): 19 s on 16 vCPUs (AMD EPYC).", "Our DFT code, r²SCAN single point with density of states (10 atoms, 100 k-points, 800-point k-mesh for the density of states): 12 s on 16 vCPUs (Intel Xeon).", "Our DFT code, r²SCAN+SOC single point with density of states (10 atoms, 100 k-points, 800-point k-mesh for the density of states): 70 s on 16 vCPUs (Intel Xeon).", "Together these used 50 vCPU-minutes."]}}